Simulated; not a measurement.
{"material": "amorphous TiZrO₄ on InAlAs₂", "family": "amorphous insulators on silicon, germanium and other cubic channels", "design": {"channel": "InAlAs2", "host": "Ti", "guest": "Zr", "share": 0.5, "nitrogen": 0}, "what": "one cell of amorphous TiZrO₄", "formula": "Ti17Zr17O68", "method": "Quenched from the melt with the learned potential PET-MAD, which also gave the vibrations, and relaxed with its cell in r²SCAN (our DFT code). The gap with vibrations is from one snapshot, so its difference from the gap at rest is noisy. A gap is at Γ. It passes over one filled level for every 20 anions, and up to as many empty ones that are spread over fewer than ten atoms. The optical permittivity is from r²SCAN in VASP.", "check_against_measurements": {"summary": "This method failed its check, against internal photoemission from one group on 12 channels and photoemission from seven groups on silicon. Between channels, a change in the insulator's conduction edge over the channel's valence edge was 0.68 eV off (root mean square), where 0.5 was allowed and predicting no change gives 0.70. A change of insulator was 0.69 eV off for electrons, against 0.64, and 0.87 for holes, against 0.92. Without silica, both were about twice as far off as predicting no change. Against internal photoemission, the conduction edges of insulators other than silica lay 0.5 eV too low on silicon, on average, and 0.5 eV too high on germanium. Barriers for holes were 0.7 eV too high on average, and Al₂O₃'s and HfO₂'s on silicon 0.9 to 2.3 eV too high. Nine of the alloy channels weren't compared, SiGe among them. The channel's gap, which the barrier for electrons subtracts, is unchecked, as are the density, the permittivity and the bonds.", "properties": {}}, "caveats": ["By our own rule, a cell is partly crystallised if its cations' strongest Bragg peak is over half a perfect crystal's. Glassy ones have 0.15 to 0.4 of it, and some lie between.", "The hybrid's gaps of these glasses can miss those of real films by about 2 eV either way. Silica's is 9.9 eV against a measured 8.9 (Afanas'ev and Stesmans, 2000)."], "quench_ps": 14.1, "partly_crystallised": false, "density_g_cm3": 4.28, "optical_permittivity_zz": 4.651, "gap_ev": {"r2scan": 3.615, "hse06": 4.848, "dielectric_dependent_pbe0": 5.274, "dielectric_dependent_pbe0_with_vibrations": 5.057}, "cations": {"Ti": {"anions_around": 5.294, "median_bond_angstrom": 1.921}, "Zr": {"anions_around": 6.529, "median_bond_angstrom": 2.123}}, "largest_force_left_ev_angstrom": 0.049, "structure_from_learned_potential": {"lattice_angstrom": [[11.041, 0.0, 0.0], [0.0, 11.041, 0.0], [0.0, 0.0, 11.041]], "sites_fractional": [["O", 0.4824, 0.2545, 0.2457], ["Ti", 0.3017, 0.5286, 0.7056], ["Ti", 0.076, 0.3241, 0.5731], ["O", 0.6065, 0.0465, 0.7816], ["Ti", 0.701, 0.9069, 0.737], ["O", 0.6417, 0.3642, 0.4335], ["O", 0.2717, 0.0203, 0.1132], ["Ti", 0.5955, 0.6004, 0.0477], ["O", 0.7302, 0.7386, 0.6763], ["O", 0.3929, 0.4799, 0.5464], ["Zr", 0.8712, 0.1605, 0.1136], ["O", 0.9797, 0.7638, 0.806], ["O", 0.8578, 0.993, 0.7338], ["O", 0.798, 0.9757, 0.1476], ["O", 0.7009, 0.9318, 0.5713], ["Zr", 0.8433, 0.6801, 0.913], ["O", 0.5257, 0.7427, 0.5292], ["O", 0.7563, 0.0929, 0.3994], ["Zr", 0.1684, 0.1421, 0.9596], ["O", 0.5987, 0.2153, 0.9427], ["O", 0.9172, 0.3266, 0.0584], ["Ti", 0.7105, 0.4814, 0.3306], ["O", 0.1405, 0.8124, 0.6155], ["O", 0.2231, 0.257, 0.5913], ["O", 0.729, 0.616, 0.414], ["O", 0.2987, 0.4397, 0.2663], ["O", 0.7927, 0.3403, 0.8431], ["O", 0.5873, 0.4366, 0.9479], ["O", 0.9472, 0.8112, 0.2913], ["O", 0.7109, 0.2193, 0.1893], ["Zr", 0.2302, 0.5202, 0.4173], ["Zr", 0.316, 0.6933, 0.9297], ["Zr", 0.5846, 0.3168, 0.1013], ["O", 0.3478, 0.1262, 0.8799], ["O", 0.8274, 0.1091, 0.9356], ["O", 0.2721, 0.1848, 0.33], ["O", 0.9585, 0.6908, 0.5362], ["Zr", 0.0888, 0.8296, 0.4353], ["O", 0.0222, 0.4259, 0.7033], ["Ti", 0.0502, 0.7505, 0.1595], ["O", 0.0269, 0.0537, 0.0435], ["O", 0.6581, 0.6295, 0.8807], ["O", 0.2079, 0.7375, 0.0753], ["O", 0.4351, 0.6003, 0.0261], ["O", 0.3967, 0.3188, 0.0471], ["Zr", 0.1475, 0.0714, 0.249], ["Ti", 0.7166, 0.1778, 0.8227], ["O", 0.5419, 0.8333, 0.7726], ["O", 0.1929, 0.6121, 0.8145], ["Zr", 0.0317, 0.6296, 0.6947], ["Ti", 0.9596, 0.3905, 0.8631], ["O", 0.0928, 0.4069, 0.4324], ["Zr", 0.9367, 0.9487, 0.9036], ["Zr", 0.7931, 0.7631, 0.5041], ["O", 0.1809, 0.5624, 0.594], ["Ti", 0.3079, 0.8604, 0.151], ["O", 0.849, 0.5502, 0.7785], ["O", 0.3136, 0.0147, 0.6542], ["Zr", 0.8418, 0.0837, 0.5667], ["Zr", 0.5298, 0.8734, 0.3953], ["O", 0.4201, 0.6299, 0.7636], ["O", 0.4677, 0.2416, 0.5089], ["O", 0.7138, 0.8508, 0.3477], ["O", 0.9911, 0.5219, 0.9537], ["Zr", 0.5874, 0.1634, 0.3663], ["Ti", 0.3158, 0.2959, 0.2022], ["O", 0.4015, 0.8215, 0.282], ["O", 0.6247, 0.7507, 0.1126], ["Ti", 0.5298, 0.3839, 0.5675], ["O", 0.773, 0.8537, 0.8957], ["Zr", 0.4572, 0.9655, 0.8748], ["Ti", 0.6837, 0.4727, 0.8032], ["O", 0.8525, 0.4382, 0.2705], ["Ti", 0.9196, 0.4871, 0.1222], ["Ti", 0.5609, 0.6893, 0.678], ["Ti", 0.8491, 0.9532, 0.3112], ["O", 0.9628, 0.0904, 0.2691], ["O", 0.3133, 0.3922, 0.7902], ["O", 0.3008, 0.8511, 0.8271], ["O", 0.7425, 0.1976, 0.6598], ["Ti", 0.2011, 0.9217, 0.7203], ["O", 0.7937, 0.5777, 0.0659], ["O", 0.6216, 0.527, 0.6524], ["Zr", 0.3099, 0.1234, 0.5069], ["O", 0.4068, 0.8427, 0.017], ["O", 0.0325, 0.5914, 0.1838], ["O", 0.1497, 0.88, 0.2427], ["O", 0.5698, 0.0042, 0.2529], ["Ti", 0.6399, 0.9166, 0.1279], ["O", 0.0763, 0.2695, 0.8808], ["O", 0.982, 0.1954, 0.5509], ["O", 0.959, 0.7969, 0.0334], ["O", 0.4737, 0.0311, 0.4549], ["O", 0.1779, 0.6833, 0.376], ["O", 0.5755, 0.9928, 0.007], ["O", 0.1018, 0.0092, 0.826], ["Zr", 0.4379, 0.2913, 0.8691], ["O", 0.1732, 0.2309, 0.1281], ["O", 0.5593, 0.333, 0.7316], ["O", 0.1752, 0.0021, 0.4334], ["O", 0.9188, 0.9246, 0.4766], ["O", 0.6102, 0.485, 0.1879]]}, "structure_after_r2scan": {"lattice_angstrom": [[11.038, 0.115, -0.158], [0.115, 11.225, 0.046], [-0.158, 0.046, 10.813]], "sites_fractional": [["O", 0.4796, 0.257, 0.2469], ["Ti", 0.3076, 0.536, 0.7008], ["Ti", 0.0804, 0.3205, 0.5809], ["O", 0.5982, 0.0504, 0.7774], ["Ti", 0.6952, 0.9145, 0.7324], ["O", 0.6433, 0.3614, 0.438], ["O", 0.2667, 0.0199, 0.1102], ["Ti", 0.6029, 0.6033, 0.0501], ["O", 0.7362, 0.7414, 0.6841], ["O", 0.3893, 0.4813, 0.5409], ["Zr", 0.8632, 0.1619, 0.1093], ["O", 0.9746, 0.7597, 0.8068], ["O", 0.8572, 0.9831, 0.7274], ["O", 0.7939, 0.9789, 0.1424], ["O", 0.692, 0.9284, 0.5634], ["Zr", 0.8368, 0.6907, 0.909], ["O", 0.5382, 0.7413, 0.5293], ["O", 0.7581, 0.0879, 0.3966], ["Zr", 0.1638, 0.1342, 0.9571], ["O", 0.5935, 0.2227, 0.9461], ["O", 0.9097, 0.3252, 0.0535], ["Ti", 0.7181, 0.4774, 0.3374], ["O", 0.147, 0.8115, 0.6164], ["O", 0.2258, 0.246, 0.6036], ["O", 0.7374, 0.6103, 0.4212], ["O", 0.2896, 0.4347, 0.2619], ["O", 0.7938, 0.3373, 0.8296], ["O", 0.6082, 0.4435, 0.957], ["O", 0.9501, 0.8127, 0.2896], ["O", 0.7083, 0.223, 0.1922], ["Zr", 0.2242, 0.5198, 0.4125], ["Zr", 0.3177, 0.6937, 0.9339], ["Zr", 0.5811, 0.3247, 0.1034], ["O", 0.3396, 0.1243, 0.8788], ["O", 0.8188, 0.112, 0.9268], ["O", 0.2717, 0.1818, 0.3301], ["O", 0.9618, 0.6921, 0.5394], ["Zr", 0.0911, 0.8316, 0.4355], ["O", 0.0242, 0.4283, 0.7032], ["Ti", 0.0552, 0.7455, 0.1637], ["O", 0.0209, 0.054, 0.0428], ["O", 0.6535, 0.6366, 0.8758], ["O", 0.2116, 0.7375, 0.0809], ["O", 0.442, 0.5996, 0.0282], ["O", 0.3937, 0.3221, 0.0414], ["Zr", 0.144, 0.0711, 0.249], ["Ti", 0.7027, 0.187, 0.8128], ["O", 0.5414, 0.8375, 0.7691], ["O", 0.1961, 0.6134, 0.8153], ["Zr", 0.0338, 0.6238, 0.7015], ["Ti", 0.9599, 0.3852, 0.8647], ["O", 0.0972, 0.4006, 0.437], ["Zr", 0.9327, 0.949, 0.9042], ["Zr", 0.7951, 0.7593, 0.5066], ["O", 0.1792, 0.566, 0.5911], ["Ti", 0.3083, 0.8635, 0.1537], ["O", 0.8489, 0.5484, 0.7867], ["O", 0.3272, 0.0088, 0.662], ["Zr", 0.8493, 0.0818, 0.564], ["Zr", 0.5398, 0.881, 0.4026], ["O", 0.4199, 0.6402, 0.7617], ["O", 0.4641, 0.2454, 0.5094], ["O", 0.7179, 0.8467, 0.3438], ["O", 0.0048, 0.5071, 0.9593], ["Zr", 0.5886, 0.1657, 0.3683], ["Ti", 0.3113, 0.293, 0.1995], ["O", 0.4036, 0.8317, 0.2901], ["O", 0.6306, 0.7541, 0.1082], ["Ti", 0.5289, 0.3813, 0.5672], ["O", 0.7675, 0.8615, 0.8979], ["Zr", 0.4493, 0.9627, 0.8655], ["Ti", 0.6897, 0.475, 0.8075], ["O", 0.8569, 0.4345, 0.2716], ["Ti", 0.9239, 0.4849, 0.1207], ["Ti", 0.567, 0.6897, 0.6851], ["Ti", 0.8489, 0.9509, 0.308], ["O", 0.9599, 0.0889, 0.2682], ["O", 0.3203, 0.4013, 0.7871], ["O", 0.2939, 0.8503, 0.8293], ["O", 0.734, 0.1869, 0.6476], ["Ti", 0.2008, 0.9255, 0.7162], ["O", 0.8005, 0.58, 0.062], ["O", 0.6166, 0.524, 0.6572], ["Zr", 0.3134, 0.1205, 0.5097], ["O", 0.4074, 0.8421, 0.0194], ["O", 0.0346, 0.5888, 0.1871], ["O", 0.1504, 0.8837, 0.2447], ["O", 0.5716, 0.0065, 0.253], ["Ti", 0.6357, 0.9189, 0.1239], ["O", 0.0741, 0.2623, 0.8721], ["O", 0.9808, 0.1982, 0.559], ["O", 0.96, 0.7963, 0.035], ["O", 0.4783, 0.038, 0.4569], ["O", 0.172, 0.6838, 0.3692], ["O", 0.565, 0.9984, 0.0034], ["O", 0.0967, 0.0055, 0.8231], ["Zr", 0.4287, 0.2799, 0.8643], ["O", 0.1693, 0.2281, 0.1244], ["O", 0.5619, 0.3232, 0.7345], ["O", 0.1745, 0.0046, 0.4403], ["O", 0.9202, 0.9228, 0.4786], ["O", 0.6141, 0.4892, 0.1953]]}, "run_times": ["r²SCAN and HSE06 on the channel's crystal in our DFT code (8 atoms): 322 s on 16 vCPUs (Intel Xeon).", "melt, quench and vibrations of the glass with PET-MAD, 6 runs (102 atoms): 2,194 to 2,391 s each on 4 vCPUs (AMD EPYC).", "r²SCAN relaxation of the glass in our DFT code, 6 runs (102 atoms): 197 to 499 s each on 16 vCPUs (AMD EPYC, Intel Xeon).", "levels of the glass in our DFT code, once with HSE06 and twice with dielectric-dependent PBE0, 6 runs (102 atoms): 235 to 351 s each on 16 vCPUs (AMD EPYC, Intel Xeon).", "melt and quench of the insulator on the channel with PET-MAD, 10 runs (238 atoms): 1,119 to 3,636 s each on 16 vCPUs (AMD EPYC).", "r²SCAN relaxation of the stack in our DFT code, 10 runs (238 atoms): 207 to 427 s each on 16 vCPUs (AMD EPYC, Intel Xeon)."]}